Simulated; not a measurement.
{"formula": "LaBiRu2O7", "space_group": "Imma", "property": "Mössbauer parameters", "of": {"nucleus": "99Ru"}, "method": {"name": "r²SCAN", "program": "dft", "known_error": "In our tests its isomer shifts missed 11 measured ones by 0.06 mm/s on average, of a range of 1.9."}, "notes": ["The parameters are for atoms at rest. Velocities are for the γ ray of 89.4 keV. The coupling is eQVzz, for the excited level's tabulated quadrupole moment Q of +231 mb (Stone, IAEA, INDC(NDS)-0833, 2021). A site's number counts its element's sites in the structure's order.", "The hyperfine field rests on the calculated magnetic order, leaves out its orbital and dipolar parts, which can be as large, and isn't given as a value. In our tests on two oxides, with parallel spins, it was 0.9 and 2.9 times the measured one.", "The isomer shift is against Ru metal, from the density at the nucleus by a straight line that is fitted to the measured shifts of 11 sites. Four of those are complex ions, which we calculated in salts of our own choice. We haven't compared this nucleus's calculated couplings with measured ones.", "Spin–orbit coupling is left out, which can move the gradients at and beside Bi. In our tests it moved some heavy elements' by next to nothing, and Bi's in Bi₂Se₃ by over half.", "The gradients are those of the magnetic state, whose order, uneven filling of the orbitals or slight distortion can give a site a gradient or an asymmetry that the structure's symmetry forbids.", "The gradient at Ru depends on how its open d shell is filled, which spin–orbit coupling, left out here, can change. In our tests on four salts of Fe with nearly degenerate d orbitals, the splittings were mostly 1.6 to 3 times too large.", "The remaining notes are on the crystal's structure and ground state.", "Without a U, r²SCAN can turn an insulating oxide or halide with moments into a metal.", "The magnetic orders were compared without spin–orbit coupling, which is strong on Ru, and can change which is lowest.", "r²SCAN can give a metal moments that are too large, or that the real one lacks, and can choose the wrong order."], "structure": {"cell": {"a": 7.311, "b": 7.422, "c": 10.391}, "sites": [["La", "4a", 0, 0, 0], ["Bi", "4c", 0.25, 0.25, 0.25], ["Ru", "4b", 0, 0, 0.5], ["Ru", "4d", 0.25, 0.25, 0.75], ["O", "4e", 0, 0.25, 0.127], ["O", "4e", 0, 0.25, 0.4245], ["O", "4e", 0, 0.25, 0.832], ["O", "16j", 0.1985, 0.0457, 0.6278]], "relaxed_in": "r²SCAN", "starting_structure": "a guess, made by putting other elements into another crystal's structure, and relaxing or resizing it with learned potentials"}, "values": {"sites": {"Ru1": {"isomer_shift_mm_per_s": -0.31, "quadrupole_coupling_mm_per_s": -0.75, "Vzz_1e21_V_per_m2": -9.69, "asymmetry": 0.01, "Vzz_axis": "along b", "contact_hyperfine_field_T": null}, "Ru2": {"isomer_shift_mm_per_s": -0.33, "quadrupole_coupling_mm_per_s": -1.25, "Vzz_1e21_V_per_m2": -16.2, "asymmetry": 0.42, "Vzz_axis": "at 57° to its shortest bond (to O)", "contact_hyperfine_field_T": null}}, "mean_isomer_shift_mm_per_s": -0.32}, "ground_state": {"method": "r²SCAN", "program": "dft", "energy_above_hull_meV_per_atom": 15, "magnetic_order": "ferrimagnetic", "kind_of_order_is_decided_in_this_method": false}, "notes_on_the_results": {"notes": ["At Ru1 the calculation gives a contact hyperfine field of size 30.2 T.", "At Ru2 the calculation gives a contact hyperfine field of size 36.5 T.", "By Löwdin's projections, Ru1's d orbitals hold 6.21 electrons, and dxy + dx²−y² − (dxz + dyz)/2 − dz² is −0.39, with z along the axis of Vzz; Ru2's d orbitals hold 6.20 electrons, and dxy + dx²−y² − (dxz + dyz)/2 − dz² is −0.60, with z along the axis of Vzz. These counts move charge from anions to cations, so they compare only between sites with like neighbours, and to about 0.03 electron. A positive imbalance makes Vzz more positive, but uneven p orbitals, which aren't counted, often outweigh it."]}, "run_times": {"this_property": ["r²SCAN single point with electric field gradients, 2 runs (22 atoms, spin-polarised): 65 s (300 k-points) and 2.1 min (9×9×9 k-mesh) on 16 vCPUs (AMD EPYC).", "r²SCAN single point (22 atoms, 384 k-points, spin-polarised): 96 s on 16 vCPUs (AMD EPYC).", "Together these used 76 vCPU-minutes."]}}